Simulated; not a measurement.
{"formula": "NbMn4Zn", "space_group": "F-43m", "property": "Bader charges", "method": {"name": "r²SCAN, with Bader's analysis of the density", "program": "our DFT code", "known_error": "In our tests on over 100 crystals, our DFT code's and VASP's mean charges of an element differed by 0.01 e in the median, and by about 0.3 e at most, in perchlorates, where our DFT code's match a calculation with all the electrons."}, "notes": ["A Bader charge is not an oxidation state: in a salt it's usually smaller, and in an alloy it also counts how the atoms share the space.", "Our own script averages the atoms' charges, and gives any maximum of the density on a bond between two like atoms of a non-metal or metalloid to those atoms.", "Electrons between the atoms, as in an electride, count as an atom's unless the density has a maximum there.", "The remaining notes are on the crystal's structure and ground state.", "r²SCAN can give a metal moments that are too large, or that the real one lacks, and can choose the wrong order."], "caution": "The crystal's structure or ground state is in some doubt; see the notes after the results.", "structure": {"cell": {"a": 6.872}, "sites": [["Nb", "4a", 0, 0, 0], ["Mn", "16e", 0.6236, 0.6236, 0.6236], ["Zn", "4c", 0.25, 0.25, 0.25]], "relaxed_in": "r²SCAN", "starting_structure": "a calculated one from the Alexandria database"}, "values": {"mean_charges_e": {"Nb": 0.82, "Mn": -0.19, "Zn": -0.07}, "mean_basin_volumes_Å3": {"Nb": 15.5, "Mn": 12.9, "Zn": 13.9}}, "ground_state": {"method": "r²SCAN", "program": "our DFT code", "energy_above_hull_meV_per_atom": 132, "magnetic_order": "antiferromagnetic"}, "notes_on_the_results": {"notes": ["The remaining notes are on the crystal's structure and ground state.", "In its magnetic order, a distortion strains the crystal by up to 0.6% and shifts atoms by up to 0.03 Å, which is averaged out in the structure that is given."]}, "run_times": {"this_property": ["Our DFT code, r²SCAN single point with Bader charges (12 atoms, 490 k-points, spin-polarised): 35 s on 16 vCPUs (AMD EPYC)."]}}